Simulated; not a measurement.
{"formula": "Tb2Te3", "space_group": "Fddd", "property": "electric field gradients and quadrupole couplings", "method": {"name": "r²SCAN+rVV10", "program": "our DFT code", "known_error": "In our tests on 74 crystals, 83 quadrupole couplings of various elements lay typically 10% from the measured ones, and within 25% four times in five, though small ones can be far off."}, "notes": ["The gradients are for atoms at rest. Vzz is the tensor's principal value of largest size. A site's number counts its element's sites in the structure's order.", "Spin–orbit coupling is left out, which can move the gradients at and beside Te. In our tests it moved some heavy elements' by next to nothing, and Bi's in Bi₂Se₃ by over half.", "The remaining notes are on the crystal's structure and ground state.", "Tb is calculated as trivalent, with its 4f electrons held in the core, so their moment and levels are left out. Its PAW file is pslibrary's, regenerated with an added f projector that was set by agreement with VASP.", "Without spin–orbit coupling, a narrow gap in r²SCAN+rVV10 of a compound of Sb, Te, Hg or Tl can be too wide as well as too narrow.", "With spin–orbit coupling a gap in r²SCAN+rVV10 is usually too narrow, so it needn't be nearer the real one than the gap without.", "The ground state's values with spin–orbit coupling are our DFT code's without it, plus the changes that VASP finds in r²SCAN, since our DFT code can't add it with our PAW files that hold 4f electrons in the core."], "caution": "The crystal's structure or ground state is in some doubt; see the notes after the results.", "values": {"sites": {"Tb1": {"Vzz_1e21_V_per_m2": null}, "Tb2": {"Vzz_1e21_V_per_m2": null}, "Te1": {"Vzz_1e21_V_per_m2": 3.88, "asymmetry": 0.22, "Vzz_axis": "at 13° to its shortest bond (to Tb)"}, "Te2": {"Vzz_1e21_V_per_m2": 3.35, "asymmetry": 0.22, "Vzz_axis": "towards a neighbouring Tb"}}}, "structure": {"origin_choice": 2, "cell": {"a": 8.693, "b": 12.268, "c": 26.047}, "sites": [["Tb", "16g", 0.125, 0.125, 0.042], ["Tb", "16g", 0.125, 0.125, 0.3755], ["Te", "16e", 0.3776, 0.125, 0.125], ["Te", "32h", 0.1244, 0.3759, 0.2082]], "relaxed_in": "r²SCAN+rVV10", "starting_structure": "a calculated one from the Materials Project"}, "ground_state": {"method": "r²SCAN+rVV10", "program": "our DFT code", "energy_above_hull_meV_per_atom": 0, "magnetic_order_without_4f_moments": "none"}, "notes_on_the_results": {"notes": ["In 10²¹ V/m², Vzz comes out as −3.22 (asymmetry 0.38) at Tb1 and +2.98 (asymmetry 0.08) at Tb2. That isn't given as a value, since the 4f electrons are frozen as a round shell, which leaves out their own gradient.", "By Löwdin's projections, Te1's p orbital along the axis of Vzz holds 1.51 electrons, and the two across it 1.55 each on average; Te2's p orbital along the axis of Vzz holds 1.52 electrons, and the two across it 1.55 each on average. These counts move charge from anions to cations, so they compare only between sites with like neighbours, and to about 0.03 electron. In our tests an imbalance of under 0.2 electron followed the gradient poorly.", "The remaining notes are on the crystal's structure and ground state.", "Learned potentials relaxed some other structures of this formula and put them higher, and DFT didn't calculate them, so one may still be lower.", "The ground state's band edges weren't searched for again with spin–orbit coupling, so its gap with that may be too wide."]}, "run_times": {"this_property": ["Our DFT code, r²SCAN+rVV10 single point with electric field gradients (20 atoms, 75 k-points): 19 s on 16 vCPUs (AMD EPYC).", "Our DFT code, r²SCAN+rVV10 single point (20 atoms, 75 k-points): 32 s on 16 vCPUs (AMD EPYC).", "Together these used 14 vCPU-minutes."]}}